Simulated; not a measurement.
{"formula": "Rb2UHfS6", "space_group": "R-3m", "property": "relaxed structure and formation energy", "method": {"name": "r²SCAN+rVV10", "program": "dft", "known_error": "On compounds of Pa to Cm in our tests, with or without rVV10, it missed over 50 measured formation enthalpies by 0.07 to 0.08 eV per atom and 147 volumes by 2.2% on average. Its competing phases and elements may have used any of our builds. Put on one zero, their energies agreed within 0.13 meV per atom in nine of ten, but about one magnetic run in fifty ended in another state."}, "notes": ["A learned potential took the relaxation's first steps, and DFT finished it. No distortion of lower symmetry was looked for, except any that an order of spins or orbitals brings, so the crystal may be unstable against one.", "The values with spin–orbit coupling rest on a further run, with no atom moved. All the others leave it out. With Pa to Cm we haven't tested the coupling's effect on the formation energy against measurement, and it can differ much between functionals and between programs.", "The hull is built from a list of measured and predicted phases of these elements, in the same method. Most of those were relaxed by a learned potential and then loosely by DFT, which in a few left the potential's cell as it was.", "In our tests the cohesive energies of 22 transition metals missed by 0.4 eV per atom on average, and a compound carries its elements' errors in proportion.", "In our tests the cohesive energies of Th to Cm missed by up to 1 eV per atom.", "A label such as Rb1 counts that element's sites, in the structure's order.", "The formation energy is relative to bcc Rb, α-U, hcp Hf and orthorhombic S₈.", "Our list of phases has no other structure of this formula, so none was compared.", "Uranium has no stable isotope, so this crystal is radioactive.", "Its two gaps alone don't show whether spin–orbit coupling has inverted the bands.", "With spin–orbit coupling a gap in r²SCAN+rVV10 is usually too narrow, unless the bands are inverted, so it needn't be nearer the real one than the gap without."], "caution": "Some of these results are doubtful; see the notes after them.", "values": {"formation_energy_eV_per_atom": -1.578, "energy_above_hull_meV_per_atom": 43, "cohesive_energy_eV_per_atom": 4.86, "band_gap_eV": 0.45, "gap_is_direct": true, "least_direct_gap_eV": 0.45, "density_g_per_cm3": 4.74, "volume_Å3_per_atom": 27.31, "magnetic_order": "none", "formation_energy_with_spin_orbit_eV_per_atom": -1.594, "band_gap_with_spin_orbit_eV": 0.24, "least_direct_gap_with_spin_orbit_eV": 0.27, "dimensions_of_bonding": 3, "is_polar": false, "nearest_neighbours_Å": {"Hf–S": 2.48, "U–S": 2.53, "Rb–S": 3.57}, "neighbours": {"Rb1": "12 S (6 at 3.60, 3 at 3.73 and 3 at 3.82 Å) [RbS₁₂ anticuboctahedron]", "Rb2": "12 S (3 at 3.57, 6 at 3.60 and 3 at 3.76 Å) [RbS₁₂ cuboctahedron]", "U1 and U2": "6 S at 2.53 to 2.55 Å [US₆ octahedron, angles 84 to 96°]", "Hf": "6 S (3 at 2.48 and 3 at 2.57 Å) [HfS₆ octahedron, angles 83 to 94°]", "S1 and S2": "1 U at 2.53 to 2.55 Å, 1 Hf at 2.48 to 2.57 Å and 4 Rb at 3.57 to 3.82 Å"}, "shortest_distances_of_other_pairs_Å": {"U–Hf": 3.29}, "lowest_mixture_of_other_formulas": [{"formula": "RbUS3", "space_group": "Pm-3m", "share_of_atoms": 0.5, "formation_energy_eV_per_atom": -1.635, "structure_is_from": "Alexandria"}, {"formula": "Rb2HfS4", "space_group": "Pbca", "share_of_atoms": 0.35, "formation_energy_eV_per_atom": -1.521, "structure_is_from": "the Materials Project"}, {"formula": "HfS2", "space_group": "P-3m1", "share_of_atoms": 0.15, "formation_energy_eV_per_atom": -1.806, "structure_is_from": "the Materials Project"}], "energy_above_that_mixture_meV_per_atom": 43}, "structure": {"cell": {"a": 7.196, "c": 36.531}, "sites": [["Rb", "6c", 0, 0, 0.1256], ["Rb", "6c", 0, 0, 0.2885], ["U", "3a", 0, 0, 0], ["U", "3b", 0, 0, 0.5], ["Hf", "6c", 0, 0, 0.4099], ["S", "18h", 0.1574, 0.8426, 0.4554], ["S", "18h", 0.1647, 0.8353, 0.0404]], "relaxed_in": "r²SCAN+rVV10", "before_relaxation": {"source": "a calculated one from the Alexandria database", "space_group": "R-3m", "cell": {"a": 7.321, "c": 36.688}, "sites": [["Rb", "6c", 0, 0, 0.1257], ["Rb", "6c", 0, 0, 0.2879], ["U", "3a", 0, 0, 0], ["U", "3b", 0, 0, 0.5], ["Hf", "6c", 0, 0, 0.4092], ["S", "18h", 0.1544, 0.8456, 0.455], ["S", "18h", 0.1644, 0.8356, 0.0402]]}}, "notes_on_the_results": {"notes": ["With a gap as narrow as this crystal's, r²SCAN+rVV10 can put the wrong valley lowest, as it does in Ge.", "Through its 6 S, U1 shares corners with 6 Hf. Through its 6 S, U2 shares faces with 2 Hf. Through its 6 S, Hf shares a face with 1 U, and corners with 3 U. That count leaves out Rb.", "No moments survive from a start with parallel spins.", "The band gap is direct, at Γ.", "In r²SCAN+rVV10, a gap as narrow as this crystal's is often half the real one, or less."]}, "run_times": {"relaxation_and_ground_state": ["The learned potential PET-OMat, first guess at the structure, which DFT may not use (20 atoms): 9 s on 4 vCPUs (AMD EPYC).", "r²SCAN+rVV10 single point, 2 runs (20 atoms, 25 k-points): 20 s and 31 s (spin-polarised) on 4 vCPUs (Intel Xeon).", "r²SCAN+rVV10 single point, 2 runs (20 atoms): 6 s (81 k-points) and 13 s (128 k-points) on 16 vCPUs.", "r²SCAN+rVV10 relaxation (20 atoms, 32 k-points, 7 steps): 2.8 min on 16 vCPUs (Intel Xeon).", "r²SCAN+rVV10 single point with band energies (20 atoms, 49 k-points, bands at 35 k-points): 10 s on 16 vCPUs (AMD EPYC).", "r²SCAN+rVV10 single point with band energies (20 atoms, 49 k-points, bands at 3 k-points): 27 s on 4 vCPUs (Intel Xeon).", "r²SCAN+rVV10+SOC single point with band energies, 2 runs (20 atoms, 25 k-points): 20 s (bands at 6 k-points) and 32 s (with a search for the band edges over many further k-points) on 16 vCPUs (Intel Xeon).", "Together these used 72 vCPU-minutes."]}}